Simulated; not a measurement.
{"formula": "Ra2H2Po", "space_group": "I4/mmm", "property": "spin–orbit splittings at the band edges", "method": {"name": "r²SCAN with spin–orbit coupling", "program": "dft", "known_error": "In our tests on 11 semiconductors with no atom heavier than tellurium, r²SCAN's split-off energies were typically 5% under the measured ones (in Carrier and Wei, arXiv:cond-mat/0403409), while its gaps are usually too narrow, and its spin splittings have had only one test against measurement (Sakano et al., arXiv:1205.3005)."}, "notes": ["The bands, and so the gap, were made self-consistent with spin–orbit coupling, with no atom moved.", "The crystal has an inversion, which with time reversal keeps every level twofold, so no band's spins are split.", "Coordinates of k are in the reciprocal axes of the conventional cell.", "The remaining notes are on the crystal's structure and ground state.", "Nearly all the compounds of Po and Ra from which the hull is built are copies of like elements' compounds, so a missing competing phase is likelier than usual.", "Without spin–orbit coupling, the gap in r²SCAN+rVV10 of a compound of Pb, Bi or Po can be far wider than the real one, as it is in PbTe and Bi₂Te₃.", "With spin–orbit coupling a gap in r²SCAN+rVV10 is usually too narrow, so it needn't be nearer the real one than the gap without."], "structure": {"cell": {"a": 4.577, "c": 14.289}, "sites": [["Ra", "4e", 0, 0, 0.357], ["H", "4d", 0, 0.5, 0.25], ["Po", "2a", 0, 0, 0]], "relaxed_in": "r²SCAN+rVV10", "starting_structure": "a guess, made by putting other elements into another crystal's structure, with its cell estimated from like compounds, by learned potentials and a fit to DFT's volumes"}, "values": {"r²SCAN_gap_without_the_coupling_eV": 1.93, "r²SCAN_gap_with_the_coupling_eV": 1.26, "valence_top_at": "Γ", "conduction_bottom_at": "zone-boundary point k = (0, 0, 1)", "valence_spin_splitting_meV": 0, "valence_spin_splitting_coefficient_α_eV_Å": 0, "conduction_spin_splitting_meV": 0, "conduction_spin_splitting_coefficient_α_eV_Å": 0}, "ground_state": {"method": "r²SCAN+rVV10", "program": "dft", "energy_above_hull_meV_per_atom": 0, "magnetic_order": "none"}, "notes_on_the_results": {"notes": ["Without the coupling, neither edge is a threefold level that lies clear of the other bands, so no split-off energy is given."]}, "run_times": {"this_property": ["r²SCAN single point, 2 runs (5 atoms): 4 s (75 k-points) and 5 s (243 k-points) on 4 vCPUs (Intel Xeon).", "r²SCAN single point with band energies, 2 runs (5 atoms, 75 k-points): 4 s (bands at 13 k-points) and 11 s (bands at 55 k-points) on 4 vCPUs (Intel Xeon).", "r²SCAN+SOC single point with band energies (5 atoms, 75 k-points, with a search for the band edges over many further k-points): 30 s on 16 vCPUs (Intel Xeon).", "Together these used 9.6 vCPU-minutes."]}}